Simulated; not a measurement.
{"formula": "Bi14Mo5O36", "space_group": "C2", "property": "surface energy and band edges", "of": {"face": "(1 0 0)", "terminations": ["O, with BiO at 0.44 Å beneath it as cut", "BiO, with O at 0.70 Å beneath it as cut"]}, "method": {"name": "r²SCAN on a slab, with HSE06 for the band edges that are marked so", "program": "dft", "known_error": "In our tests on ten faces, ionisation energies were on average 0.4 eV off in HSE06 and 0.8 in r²SCAN, and up to 1.1 and 1.7 too low (MgO), and seven faces' affinities 0.3 and 0.4 eV off on average, and up to 0.9 and 1.2; the surface energy is untested."}, "notes": ["The band edges are the crystal's own, and leave out the face's states in the gap, which either side may hold.", "The slab's two sides differ, so its energy and stress are their means, and any pair of numbers is in the order of the terminations.", "The slab is bare and stoichiometric. A learned potential (PET-OMat) chose its cut and starting positions, from which r²SCAN relaxed it, with its middle held. A reconstruction may have been missed."], "structure": {"cell": {"a": 34.482, "b": 5.665, "c": 8.664, "beta": 99.48}, "sites": [["Bi", "4c", 0.0263, 0, 0.327], ["Bi", "4c", 0.0518, 0.5, 0.6067], ["Bi", "4c", 0.1049, 0.4772, 0.2676], ["Bi", "4c", 0.1301, 0.9735, 0.557], ["Bi", "4c", 0.1805, 0.0077, 0.2252], ["Bi", "4c", 0.2101, 0.5616, 0.5322], ["Bi", "4c", 0.2414, 0.0032, 0.8111], ["Mo", "2a", 0, 0.4906, 0], ["Mo", "4c", 0.0813, 0.9862, 0.94], ["Mo", "4c", 0.1611, 0.5157, 0.9007], ["O", "2b", 0, 0.2136, 0.5], ["O", "2b", 0, 0.7106, 0.5], ["O", "4c", 0.0137, 0.3199, 0.8451], ["O", "4c", 0.0393, 0.6707, 0.0896], ["O", "4c", 0.0451, 0.8552, 0.7942], ["O", "4c", 0.0683, 0.1389, 0.1049], ["O", "4c", 0.0733, 0.2666, 0.4287], ["O", "4c", 0.0764, 0.7555, 0.4466], ["O", "4c", 0.1052, 0.1895, 0.8351], ["O", "4c", 0.1181, 0.7768, 0.0165], ["O", "4c", 0.1282, 0.6139, 0.7291], ["O", "4c", 0.1497, 0.2128, 0.3777], ["O", "4c", 0.1525, 0.7272, 0.3924], ["O", "4c", 0.1559, 0.3711, 0.0839], ["O", "4c", 0.1918, 0.3157, 0.819], ["O", "4c", 0.195, 0.7467, 0.9577], ["O", "4c", 0.198, 0.9095, 0.6251], ["O", "4c", 0.2317, 0.7313, 0.3422], ["O", "4c", 0.2329, 0.2142, 0.3064]], "relaxed_in": "r²SCAN", "starting_structure": "a calculated one from the Materials Project", "slab": {"atoms": 110, "thickness_A": 34.0, "surface_cell": {"a": 5.66, "b": 8.66, "gamma": 90.0}}}, "values": {"mean_surface_energy_J_per_m2": 0.41, "ionisation_energy_eV": [6.66, 6.28], "electron_affinity_eV": [3.81, 3.43], "ionisation_energy_hse06_eV": [7.14, 6.77], "electron_affinity_hse06_eV": [3.5, 3.13], "filled_surface_states_above_valence_top_eV": 0.11, "mean_tensile_surface_stress_averaged_over_directions_N_per_m": -0.3, "outer_atoms_move_out_from_slab_middle_A": [{"O": -0.16}, {"Bi": -0.27, "O": 0.14}]}, "ground_state": {"method": "r²SCAN", "program": "dft", "energy_above_hull_meV_per_atom": 1, "magnetic_order": "none"}, "notes_on_the_results": {"notes": ["The cut breaks 10.2 Bi–O (2.25 to 2.67 Å) and 2.0 Mo–O (2.43 Å) bonds per nm², besides 6.1 Bi–O (2.75 to 2.95 Å) contacts, for the two new faces together.", "The values leave out spin–orbit coupling, which takes the crystal's gap from 2.85 to 2.75 eV, and can move both band edges.", "Another cut of this face gives 0.4 J/m², as the mean of its two sides.", "The remaining notes are on the crystal's structure and ground state.", "Without spin–orbit coupling, a wide gap in r²SCAN of an oxide of Bi is typically within about 10% of the measured edge of absorption."]}, "run_times": {"this_property": ["The learned potential PET-OMat, first guess at the structure, which DFT may not use (55 atoms): 21 s on 4 vCPUs (Intel Xeon).", "The learned potential PET-OMat, screening and relaxations of candidate slabs, 6 runs: from 11 s (at most 128 atoms) to 16 min (at most 128 atoms, 8 faces) on 16 vCPUs, summing to 42 min.", "r²SCAN single point, 25 runs: from 17 s (55 atoms, 6 k-points, cell with vacuum) to 20 min (165 atoms, 30 k-points, cell with vacuum) on 16 vCPUs (AMD EPYC), summing to 1.9 h.", "r²SCAN single point, 3 runs (cell with vacuum): from 12 min (165 atoms, 40 k-points) to 47 min (275 atoms, 18 k-points) on 32 vCPUs, summing to 85 min.", "r²SCAN relaxation in a fixed cell, 7 runs (cell with vacuum): from 40 s (55 atoms, 6 k-points, 9 steps) to 39 min (165 atoms, 8 k-points, 14 steps) on 16 vCPUs, summing to 61 min.", "r²SCAN single point with band energies, 4 runs: from 30 s (55 atoms, 15 k-points, bands at 1 k-point) to 17 min (165 atoms, 30 k-points, bands at 14 k-points, cell with vacuum) on 16 vCPUs (AMD EPYC), summing to 26 min.", "HSE06 single point with band energies (55 atoms, 15 k-points, bands at 6 k-points): 3.0 min on 32 vCPUs (AMD EPYC).", "HSE06 single point, 2 runs (55 atoms, 6 k-points, cell with vacuum): 18 to 21 min each on 16 vCPUs (AMD EPYC).", "Together these used 123 vCPU-hours.", "These runs were for 7 cuts of its faces together."]}}